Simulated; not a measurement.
{"formula": "PrH2", "space_group": "Fm-3m", "property": "relaxed structure and ground state", "method": {"name": "optB86b-vdW", "program": "VASP 6.6.1", "in_general": "The crystal is relaxed with density functional theory in VASP, a plane-wave PAW code, using optB86b-vdW, a nonlocal van der Waals functional, with spin. DFT starts from a learned potential's guess (PET-MAD or PET-OMat) where that lies near the starting structure, and from the starting structure too where the guess goes far. A few collinear magnetic orders are tried wherever a moment survives, and the relaxation keeps the starting symmetry unless such an order lowers it. All this is at 0 K, for perfectly ordered crystals, without zero-point energy, spin–orbit coupling or a Hubbard U. VASP gives the energies, forces and stresses, and our own optimiser moves the atoms and the cell, with the stress corrected for the finite cutoff.", "caveats": ["Holding 4f in the core can leave false steps in formation energy against La and Lu, which keep it in the valence. We haven't measured them in optB86b-vdW. A frozen 4f shell overstates the lanthanides' contraction. In our r²SCAN tests against measured cells, insulators' volumes were typically 2% too large with Pr or Nd and 1 to 2% too small with Dy to Tm, against 0.5% too large with Y, La or Lu.", "Our PAW files hold the 4f electrons of Pr in the core, as those of a trivalent ion, so its 4f moments and levels are left out unless a method treats that shell by name."]}, "notes": ["Pr is calculated as trivalent, with its 4f electrons held in the core, so their moment and levels are left out.", "Holding 4f in the core can leave false steps in formation energy against La and Lu, which keep it in the valence. We haven't measured them in optB86b-vdW. A frozen 4f shell overstates the lanthanides' contraction. In our r²SCAN tests against measured cells, insulators' volumes were typically 2% too large with Pr or Nd and 1 to 2% too small with Dy to Tm, against 0.5% too large with Y, La or Lu."], "values": {"volume_Å3_per_atom": 14.09, "density_g_per_cm3": 5.61, "formation_energy_eV_per_atom": -0.662, "band_gap_eV": 0.0, "magnetic_order_without_4f_moments": "none"}, "structure": {"cell": {"a": 5.53}, "sites": [["Pr", "4a", 0, 0, 0], ["H", "8c", 0.25, 0.25, 0.25]], "relaxed_in": "optB86b-vdW", "starting_structure": "a measured one, of the deuterated compound, from the Crystallography Open Database", "before_relaxation": {"space_group": "Fm-3m", "cell": {"a": 5.491}, "sites": [["Pr", "4a", 0, 0, 0], ["H", "8c", 0.25, 0.25, 0.25]]}}, "measured": ["Measured at an unlisted temperature: a = 5.491 Å (Arons and Cable, Solid State Communications 55, 835, 1985; COD 1537670). That crystal had deuterium in place of hydrogen. The relaxed volume is 2.1% larger."], "notes_on_the_results": {"notes": ["Relaxed PrH₂: space group Fm-3m, 3 atoms in the primitive cell, 14.09 Å³ per atom, 5.61 g/cm³", "Neighbours: Pr has 8 H at 2.39 Å and 12 Pr at 3.91 Å [PrH₈ cube]. H has 4 Pr at 2.39 Å.", "Formation energy: −0.662 eV per atom, from double hcp Pr (space group P6_3/mmc) and H₂ molecules.", "Magnetism: no moments. No lower state came from starting with parallel spins. The first, coarse run had moments, which died in the relaxation. Pr's 4f moment is left out, since its 4f electrons are held in the core.", "Band gap (optB86b-vdW): none, so it is a metal. The density of states at the Fermi level, averaged over about 0.1 eV, is 0.28 per eV per atom."]}, "run_times": {"this_calculation": ["VASP, optB86b-vdW single point, 3 runs (3 atoms, light settings): from 10 s (5×5×5 k-mesh, spin-polarised) to 13 s (8×8×8 k-mesh, spin-polarised) on 16 vCPUs, summing to 33 s.", "The learned potential PET-OMat, finite-difference Hessian to precondition DFT's relaxation, 3 runs (3 atoms): 11 to 12 s each on 4 vCPUs (Intel Xeon), summing to 34 s.", "VASP, optB86b-vdW relaxation, 3 runs (3 atoms, 3 steps): from 37 s (8×8×8 k-mesh, spin-polarised) to 47 s (14×14×14 k-mesh) on 16 vCPUs, summing to 2.2 min.", "VASP, optB86b-vdW single point with band energies (3 atoms, 1,024 k-points, bands at 108 k-points): 16 s on 16 vCPUs (AMD EPYC).", "Together these used 50 vCPU-minutes."]}}